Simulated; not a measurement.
{"fragment": "Co(CO)(NO)", "formula": "CoCNO2", "face": "CoAl(110)", "about": "Part of a network of reactions for the thermal atomic layer deposition of CoAl on itself. The slab was cut from the crystal at rev-vdW-DF2's lattice (a = 2.839 Å), and is 6.2 Å thick, with its lowest 50% of atoms held and Al and Co outermost. It's the face that NiAl and RhAl have lowest in rev-vdW-DF2, and its surface energy is 5% above that of CoAl's own lowest, (210), at the middle of the film's range of chemical potentials. In rev-vdW-DF2's tests of this slab with Cl, CO and an adatom, a finer k-mesh than the energies' moved an energy of adsorption by up to 0.02 eV (0.8%), a wider cell (where the site was the same) by 0.006 eV (0.3%), and more held layers by 0.04 eV (1.9%), where the percentages are of those energies' mean size. The clean slab has no moment in rev-vdW-DF2, but r²SCAN+rVV10 has a magnetic state that is 41 meV an atom lower, which isn't used.", "method": "Plane-wave PAW DFT. rev-vdW-DF2 made the structures and vibrations, from starts that learned potentials proposed, and r²SCAN+rVV10, optB88-vdW and RPBE are single points on those structures. optB88-vdW is close kin to rev-vdW-DF2, so their agreement shows little, and RPBE has no dispersion, so it binds large fragments too weakly. A star marks what is adsorbed. Each fragment is alone in its cell on a clean face, where a film that grows is crowded and rough. Energies are electronic, with no zero-point energy unless they say so. The slab is Al32Co32, with its lowest 32 atoms held, in a cell of 0.91 nm² by 22.5 Å, with a dipole correction. Its k-mesh is 2×2 shifted for structures and 3×3 shifted for energies, which are extrapolated from a Gaussian smearing of 0.2 eV. Each energy had a search for lower electronic states. rev-vdW-DF2's also tested for a magnet, and the other methods have spin only where it found one. Free molecules and solids were relaxed in rev-vdW-DF2 too, in cells and meshes of their own, and each method has one cutoff for them and the slab. Atoms count as bonded within 1.22 times the sum of their covalent radii plus 0.1 Å, and hollows of different stacking aren't told apart. Wavenumbers are with the slab held still, so by the reduced mass the stretch of a bond to one of its atoms is too low, by up to about half where that atom is much the lighter.", "search": "The learned potential PET-MAD relaxed 112 starts, which were made by docking it at random sites. It then tried 96 changes to the lowest. Another learned potential relaxed 144 more starts. DFT relaxed 5 of the proposed structures.", "known_errors": ["Against 9 binding energies of H, O and small molecules on Ru, Rh and Ir, derived from measurements, the mean absolute error was 0.33 eV (29% of the mean size) in rev-vdW-DF2, 0.49 (43%) in r²SCAN+rVV10, 0.33 (29%) in optB88-vdW and 0.29 (25%) in RPBE. In rev-vdW-DF2, all of them were too strong. RPBE's error is mostly that of NH₃ and two alkanes, which it binds too weakly or not at all. In rev-vdW-DF2, 7 differences between them of over 0.2 eV (0.61 on average) were 25% off, and 100% had the right sign. So rev-vdW-DF2 missed our pass mark (0.2 eV and 25%, with differences under 50% off and 85% right in sign). Trends between faces are barely tested. No measured case had a halogen, a precursor or a large ligand, or was on Mo or a compound.", "In all 26 whole reactions that were checked against tabulated enthalpies (of metal halides, carbonyls and RuO₄), all four methods put the way from the gaseous precursor to the film too far uphill, by a mean 1.6 to 1.9 eV a molecule (47% to 57% of the mean size). Their spread doesn't show this error, and how it's shared among the steps is unknown.", "A random 75 early fragments were searched again, about three times as hard and from another seed. In rev-vdW-DF2 that found a state over 0.1 eV lower (3% of a mean formation energy) in 6 of them, by at most 0.8 eV. The larger ones among them had had about 50 to 65 starts on PET-MAD, where later ones have 112."], "first_starts_that_became_something_else_on_PET-MAD": {"CoN(CO)* + O*": 8, "CoN* + CO* + O*": 1}, "formation_energy_eV": {"reaction": "Co(solid) + CH4(g) + 2 H2O(g) + NH3(g) → Co(CO)(NO)* + 5.5 H2(g)", "rev-vdW-DF2": 3.0, "r²SCAN+rVV10": 3.67, "optB88-vdW": 2.92, "RPBE": 3.89, "range": "0.97 eV, 29% of their mean size (0.75 eV without RPBE)", "signs": "agree"}, "in_rev-vdW-DF2": {"bonded": "Co to 2 Al and 2 Co; C to 2 Al and 2 Co; N to 1 Co", "bonds_to_the_slab_Å": {"Co1–Co(s)": [2.3, 2.48], "Co1–Al(s)": [2.68, 2.69], "C2–Co(s)": [1.82, 1.92], "C2–Al(s)": [2.47, 2.47], "N4–Co(s)": [1.77]}, "own_bonds_Å": {"Co1–O3": 1.95, "C2–O3": 1.25, "Co1–N4": 1.74, "N4–O5": 1.21}, "bader_charge_e": -1.25, "bader_charges_e": {"Co1": 0.26, "C2": 0.15, "O3": -1.09, "N4": -0.16, "O5": -0.41}, "work_function_eV": {"clean": 5.0, "with_it": 5.15}, "d_band_centre_of_the_bonded_atoms_when_clean_eV": -0.72, "moment_of_the_cell_μB": 0.11, "largest_move_of_a_slab_atom_Å": 0.26, "wavenumbers_cm-1": "59 72 114 147 198 251 352 383 385 408 436 465 613 1416 1526", "poses_and_their_eV_above_it_on_the_structures_mesh": [["Co to 2 Al and 2 Co; C to 2 Al and 2 Co; N to 1 Co", 0.0], ["Co to 2 Al and 2 Co; C to 1 Co", 0.14], ["Co to 2 Al and 2 Co; C to 1 Co; N to 1 Co", 0.18], ["Co to 2 Al and 2 Co; C to 1 Al and 2 Co; N to 1 Al and 2 Co", 0.25], ["Co to 2 Al and 2 Co; C to 1 Co; N to 1 Al and 2 Co", 0.35]], "structure_Å": "Co1 0.00 0.00 1.73; C2 -1.41 -2.00 1.18; O3 -1.08 -1.53 2.30; N4 1.00 1.42 1.81; O5 1.33 1.89 2.88; Al(s) -1.49 1.42 0.01; Al(s) 1.84 -0.93 0.01; Co(s) 1.05 1.49 0.05; Co(s) -0.68 -0.96 -0.25; Al(s) 0.29 -3.29 -0.06; Al(s) -3.19 -0.82 -0.06; Co(s) -2.17 -3.07 -0.07"}, "notes_on_the_results": {"doubts": ["It has a ligand that touches its Co only by another atom than the usual C, which is 2.50 Å away.", "It has a moment, but r²SCAN+rVV10 would make the whole slab a magnet. So that method ran without spin, and its energy includes rev-vdW-DF2's change with spin, of -0.01 eV."]}, "run_times": ["a search for a fragment's poses with the learned potential PET-MAD (69 atoms): 680 s on 16 vCPUs (AMD EPYC).", "relaxations with a learned potential, and not DFT (69 atoms): 29 s on one shared H100.", "rev-vdW-DF2 relaxation of a slab, 6 runs (64 to 69 atoms): 17 to 227 s each on 16 vCPUs (AMD EPYC).", "rev-vdW-DF2 single point on a slab, with a search for lower electronic states, 4 runs (64 to 69 atoms): 11 to 937 s each on 16 vCPUs (AMD EPYC).", "r²SCAN+rVV10 single point on a slab, with a search for lower electronic states, 2 runs (64 to 69 atoms): 62 to 172 s each on 16 vCPUs (AMD EPYC).", "optB88-vdW single point on a slab, with a search for lower electronic states, 2 runs (64 to 69 atoms): 23 to 410 s each on 16 vCPUs (AMD EPYC).", "RPBE single point on a slab, with a search for lower electronic states, 2 runs (64 to 69 atoms): 15 to 556 s each on 16 vCPUs (AMD EPYC).", "rev-vdW-DF2 force constants of an adsorbate by finite differences in the DFT code (69 atoms): 846 s on 16 vCPUs (AMD EPYC)."]}